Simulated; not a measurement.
{"formula": "BaSrSi4", "space_group": "C222_1", "property": "Bader charges", "method": {"name": "r²SCAN, with Bader's analysis of the density", "program": "our DFT code", "known_error": "In our tests on over 100 crystals, our DFT code's and VASP's mean charges of an element differed by 0.01 e in the median, and by about 0.3 e at most, in perchlorates, where our DFT code's match a calculation with all the electrons."}, "notes": ["Sites are numbered by element in the order of the structure's list, and are given only where an element's atoms differ by 0.05 e or more.", "A Bader charge is not an oxidation state: in a salt it's usually smaller, and in an alloy it also counts how the atoms share the space.", "Our own script averages the atoms' charges, and gives any maximum of the density on a bond between two like atoms of a non-metal or metalloid to those atoms.", "Electrons between the atoms, as in an electride, count as an atom's unless the density has a maximum there."], "caution": "The crystal's structure or ground state is in some doubt; see the notes after the results.", "values": {"mean_charges_e": {"Ba": 1.23, "Sr": 1.39, "Si": -0.65}, "charges_of_unlike_sites_e": {"Si1": -0.68, "Si2": -0.62}, "mean_basin_volumes_Å3": {"Ba": 26.4, "Sr": 20.1, "Si": 25.0}}, "structure": {"cell": {"a": 9.355, "b": 9.43, "c": 6.642}, "sites": [["Ba", "4b", 0, 0.1244, 0.25], ["Sr", "4a", 0.3751, 0, 0], ["Si", "8c", 0.1268, 0.2093, 0.7917], ["Si", "8c", 0.2021, 0.3769, 0.0466]], "relaxed_in": "r²SCAN", "starting_structure": "a calculated one from the Materials Project"}, "ground_state": {"method": "r²SCAN", "program": "our DFT code", "energy_above_hull_meV_per_atom": 13, "magnetic_order": "none"}, "notes_on_the_results": {"notes": ["The remaining notes are on the crystal's structure and ground state.", "Learned potentials relaxed some other structures of this formula and put them higher, and DFT didn't calculate them, so one may still be lower.", "The ground state's bands, in r²SCAN, touch or overlap only slightly, and that functional can close a real gap."]}, "run_times": {"this_property": ["Our DFT code, r²SCAN single point with Bader charges (12 atoms, 320 k-points): 13 s on 16 vCPUs (AMD EPYC)."]}}